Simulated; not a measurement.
{"formula": "Ba2AmWO6", "space_group": "C2/m", "property": "band gap", "method": {"name": "HSE06, without phonons or spin–orbit coupling", "program": "our DFT code", "known_error": "We have no test on such magnets, and in our tests on four magnetic dioxides of actinides HSE06 missed the measured gap by 0.3 eV on average."}, "notes": ["Whether the gap is direct is judged in the zone of the magnetic cell, which is twice as large as the crystal's primitive cell and folds its bands.", "With americium this gap may depend on the code: in our one test, of its diiodide, VASP's was 0.4 eV narrower than our DFT code's.", "HSE06 with spin–orbit coupling isn't set up here for magnets.", "Spin–orbit coupling, which is left out, splits a partly filled f shell, and may change this gap markedly.", "An atomic sphere holds only a third to three quarters of a 4d or 5d ion's spin.", "The remaining notes are on the crystal's structure and ground state.", "The crystal's structure is within 0.1 Å of space group I4/m.", "Nearly all the compounds of Am from which the hull is built are copies of like elements' compounds, so a missing competing phase is likelier than usual.", "A partly filled 5f shell has several states in r²SCAN, and a calculation can end in one that is up to 0.1 eV per atom above the lowest, with another gap and another ranking of the magnetic orders. An order of the 5f electrons can distort a crystal far more here than it really does: in our tests it strained a cubic one by 3.5%. In our tests against measurement, r²SCAN bound trivalent americium too weakly, by about 0.8 eV for each Am atom, and tetravalent by 0.4. So it can make americium divalent where it really isn't.", "The ground state's moments on americium are the spins alone, without the orbital moments that spin–orbit coupling brings. In trivalent americium, the usual kind, the orbital moment cancels the spin, so americium may really have no moment.", "r²SCAN puts the filled 5f levels of americium too high and the empty ones too low, so the real gap may be much wider than r²SCAN's, as it was by 1.5 to 2 eV in our tests of three dioxides.", "The ground state's two gaps alone don't show whether spin–orbit coupling has inverted the bands.", "The magnetic orders were compared without spin–orbit coupling, which is strong on W, and can change which is lowest.", "r²SCAN+U can choose the wrong magnetic order, or give one to a crystal that really has none."], "caution": "Some of these results are doubtful; see the notes after them.", "values": {"band_gap_eV": 0.92, "gap_type": "indirect", "least_direct_gap_eV": 0.96, "band_gap_with_spin_orbit_eV": null, "sizes_of_the_largest_moments_within_atomic_spheres_μB": {"Am": 5.33, "W": 0.4}}, "structure": {"cell": {"a": 8.468, "b": 8.671, "c": 5.981, "beta": 134.94}, "sites": [["Ba", "4g", 0, 0.2523, 0], ["Am", "2c", 0, 0, 0.5], ["W", "2d", 0, 0.5, 0.5], ["O", "4h", 0, 0.2675, 0.5], ["O", "4i", 0.2378, 0, 0.053], ["O", "4i", 0.3057, 0, 0.5815]], "relaxed_in": "r²SCAN+U (U = 3 eV on W)", "starting_structure": "a calculated one, made by putting other elements into a structure from the Materials Project or the Crystallography Open Database, with its cell estimated from like compounds, by learned potentials and a fit to DFT's volumes"}, "ground_state": {"method": "r²SCAN+U", "program": "our DFT code", "energy_above_hull_meV_per_atom": 20, "band_gap_eV": 0.39, "band_gap_with_spin_orbit_eV": 0.15, "magnetic_order": "antiferromagnetic"}, "notes_on_the_results": {"notes": ["HSE06 can hold up moments and open a false gap in a compound of a 4d or 5d metal that is really a metal, as many ruthenates and molybdates are.", "The remaining notes are on the crystal's structure and ground state.", "The crystal's relaxation began in space group I4/m with 10 atoms in the primitive cell, and didn't keep that symmetry.", "The lowest calculated mixture of competing phases rests on the fitted energy of W, with which that metal's compounds are usually off by 0.1 eV for each of its atoms, and seldom by over 0.3. Alloys and other metal-rich compounds of W are left out in r²SCAN+U, and one of them might lower the mixture.", "Against the structure on which the magnetic orders were first compared, the lowest one's relaxation shifts atoms by up to 0.07 Å."]}, "run_times": {"this_property": ["Our DFT code, HSE06 single point with band energies, 2 runs (20 atoms, 30 k-points, bands at 6 k-points, spin-polarised): 14 to 20 min each on 16 vCPUs (Intel Xeon).", "Our DFT code, PBEsol+U single point, 2 runs (20 atoms, 8 k-points, spin-polarised): 26 to 56 s each on 4 vCPUs (Intel Xeon).", "Our DFT code, PBEsol+U search for the lowest filling of the orbitals (20 atoms, 8 k-points, spin-polarised, light settings): 3.8 min on 4 vCPUs (Intel Xeon).", "Together these used 9.6 vCPU-hours."]}}